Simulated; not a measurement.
{"formula": "W3MoS8", "space_group": "P-6m2", "property": "dielectric response", "method": {"name": "r²SCAN perturbation theory for the field, and r²SCAN+rVV10 finite displacements for the vibrations, at 0 K", "program": "dft"}, "notes": ["In our tests on crystals that have gaps under 1.5 eV and no Pb or Bi, the electronic permittivity was up to 40% off.", "The indices and the reflectance, at normal incidence, hold well below the gap and above the vibrations, and the polarisability is by Clausius and Mossotti's relation. A single permittivity is a mean over directions, and the single index and the reflectance follow from the mean electronic permittivity. The principal indices are listed lowest first, and the birefringence is their spread.", "Tensors have x along a and y in the plane of a and b, and a Born tensor is that of the atom at its site's listed position, with a row for each direction of the field. An element's sites are numbered in the structure's order.", "The listed frequencies are harmonic, at Γ and transverse, with each degenerate set given once. Stability away from Γ wasn't calculated.", "The static permittivity is for a cell that keeps its shape, so it leaves out any part from a piezoelectric strain.", "The values leave out spin–orbit coupling."], "caution": "Some of these results are doubtful; see the notes after them.", "values": {"static_permittivity": 11.0, "electronic_permittivity": 10.9, "ionic_permittivity": 0.04, "refractive_index": 3.3, "principal_refractive_indices": [2.349, 3.69, 3.69], "birefringence": 1.342, "reflectance_below_the_gap": 0.287, "electronic_polarisability_Å3_per_formula_unit": 39.8, "static_permittivity_tensor": [[13.7, 0, 0], [0, 13.7, 0], [0, 0, 5.53]], "electronic_permittivity_tensor": [[13.6, 0, 0], [0, 13.6, 0], [0, 0, 5.52]], "born_charges_e": [{"site": "W1", "mean": -0.39, "tensor": [[-0.41, 0, 0], [0, -0.41, 0], [0, 0, -0.33]]}, {"site": "W2", "mean": -0.39, "tensor": [[-0.42, 0, 0], [0, -0.42, 0], [0, 0, -0.34]]}, {"site": "Mo", "mean": -0.73, "tensor": [[-0.87, 0, 0], [0, -0.87, 0], [0, 0, -0.46]]}, {"site": "S1", "mean": 0.19, "tensor": [[0.21, 0, 0], [0, 0.21, 0], [0, 0, 0.17]]}, {"site": "S2", "mean": 0.19, "tensor": [[0.21, 0, 0], [0, 0.21, 0], [0, 0, 0.16]]}, {"site": "S3", "mean": 0.19, "tensor": [[0.21, 0, 0], [0, 0.21, 0], [0, 0, 0.16]]}, {"site": "S4", "mean": 0.37, "tensor": [[0.44, 0, 0], [0, 0.44, 0], [0, 0, 0.24]]}], "infrared_active_frequencies_cm-1": [19, 27, 34, 47, 297, 356, 356, 384, 423, 438, 442, 473], "permittivity_that_each_adds": [0.0, 0.0, 0.0, 0.0, 0.0, 0.01, 0.0, 0.02, 0.0, 0.0, 0.0, 0.0], "other_optical_frequencies_cm-1": [18, 31, 286, 296, 298, 356, 412, 422, 426, 440], "highest_polar_longitudinal_frequency_cm-1": 473}, "structure": {"cell": {"a": 3.171, "c": 24.954}, "sites": [["W", "1a", 0, 0, 0], ["W", "2h", "1/3", "2/3", 0.2503], ["Mo", "1b", 0, 0, 0.5], ["S", "2g", 0, 0, 0.1877], ["S", "2g", 0, 0, 0.3129], ["S", "2h", "1/3", "2/3", 0.0626], ["S", "2h", "1/3", "2/3", 0.4376]], "relaxed_in": "r²SCAN+rVV10", "starting_structure": "an ordered model of a disordered alloy, made by putting other elements into a structure from the Materials Project or the Crystallography Open Database and relaxing it with the learned potential PET-OMat"}, "ground_state": {"method": "r²SCAN+rVV10", "program": "dft", "energy_above_hull_meV_per_atom": 0, "magnetic_order": "none"}, "notes_on_the_results": {"notes": ["The lowest optical vibration's kinetic energy is 74% W and 26% S, and the highest one's 61% S and 39% Mo.", "The lowest frequency is too near zero to tell whether the crystal would distort, since for such a vibration a real one under 20 cm⁻¹ can't be told from an imaginary one.", "The remaining notes are on the crystal's structure and ground state.", "At its size, the gap in r²SCAN+rVV10 is typically 20 to 40% too narrow, by our tests, and can be under half the real one."], "on_the_method": {"known_error": "In our tests against measurements, in r²SCAN, electronic permittivities over 5, in transition metals' compounds, were typically 16% too high (12 crystals), and static ones under 20 in those compounds were 13% off (10, mostly measured at room temperature)."}}, "run_times": {"this_property": ["r²SCAN+rVV10 finite-difference Γ-point phonons with their ground state (12 atoms, 162 k-points): 67 s on 16 vCPUs (AMD EPYC).", "r²SCAN DFPT permittivity and Born charges with their ground state (12 atoms, 162 k-points, 162-point k-mesh for the density and further k-points of its own for the field's response): 30 s on 16 vCPUs (AMD EPYC).", "Together these used 26 vCPU-minutes."]}}